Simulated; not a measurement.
{"formula": "CaNi4Si4", "space_group": "I4/m", "property": "orbital make-up of the electronic states", "method": {"name": "r²SCAN, with Löwdin's projections of the states", "program": "our DFT code", "known_error": "In our tests on 61 crystals, our DFT code and VASP agreed within 0.05 eV on a centre and 1 point on a share nine times in ten, but another choice of orbitals often changes a share by 10 to 60% of itself, and typically moves a centre by 0.1 eV, or by 0.3 for an early metal's d and 0.7 for a metal's p."}, "notes": ["Our DFT code projects the states on free atoms' orbitals, made orthogonal by Löwdin's method, and our own script averages over energy, so counts and shares are approximate.", "A shell's centre is the mean energy of the middle 80% of its filled states, over all its element's atoms, and its marks are the means around their 10% and 90% points. Its count includes its share of the bonds, so a formally empty shell has one too.", "Energies are from the Fermi level, and states are counted down to −12 eV, or −17 for Si 3p. A shell may have gaps between its marks, so its centre is a mean and needn't be a level. Weight in a distant band can pull a mark far out, and the centre too.", "Densities of states are of both spins, and are converged to about 5%, except beside narrow peaks and in dips. Those at the Fermi level are averaged over about 0.1 eV, so beside a steep edge they take in its tail.", "The rest of the states lies in shells that aren't named, such as most elements' outer s, or in no orbital, as between the atoms. Most metals' empty p shells aren't projected on, so their neighbours' counts and shares take in part of that weight.", "The empty d shell of Ca is projected on for the shares, and not for the counts.", "The d shell of Ca is wide enough to take in part of the neighbours' states, so its weight at the Fermi level can be too high."], "structure": {"cell": {"a": 7.813, "c": 4.274}, "sites": [["Ca", "2a", 0, 0, 0], ["Ni", "8h", 0.1884, 0.3271, 0], ["Si", "8h", 0.1151, 0.6131, 0]], "relaxed_in": "r²SCAN", "starting_structure": "a calculated one from the Alexandria database"}, "values": {"filled_shells": {"Ni 3d": {"electrons_per_atom": 9.0, "centre_eV": -2.84, "lower_mark_eV": -4.6, "upper_mark_eV": -1.7}, "Si 3p": {"electrons_per_atom": 3.1, "centre_eV": -4.82, "lower_mark_eV": -9.6, "upper_mark_eV": -1.5}}, "states_at_the_fermi_level_per_eV_per_atom": 0.16, "mean_states_per_eV_per_atom_in_ranges_from_the_fermi_level": {"−1.5 to 0 eV": 0.26, "−0.3 to 0 eV": 0.12, "0 to 0.3 eV": 0.22, "0 to 1.5 eV": 0.36}, "shares_at_the_fermi_level_percent": {"Ni 3d": 34, "Si 3p": 33, "Ca 3d": 14, "the rest": 18}, "states_at_the_fermi_level_per_eV_per_atom_of_its_element": {"Ca 3d": 0.21, "Ni 3d": 0.13, "Si 3p": 0.12}}, "ground_state": {"method": "r²SCAN", "program": "our DFT code", "energy_above_hull_meV_per_atom": 44, "magnetic_order": "none"}, "notes_on_the_results": {"notes": ["Within 1.5 eV of the Fermi level the density of states, per eV and atom and averaged over about 0.1 eV, is highest (0.68) at the lower end of that range. Within 1.5 eV of the Fermi level it is lowest (0.12) at −0.15 eV."]}, "run_times": {"this_property": ["Our DFT code, r²SCAN single point with density of states, 2 runs (9 atoms, 10×10×10 k-mesh, 18×18×18 k-mesh for the density of states): 32 to 36 s each on 16 vCPUs (AMD EPYC).", "Of these, the runs added for the analysis of the shells (methods run: r²SCAN) used 8.5 vCPU-minutes.", "Of these, the runs added for the analysis of the Fermi level (methods run: r²SCAN) used 9.6 vCPU-minutes.", "A calculation may also rest on runs that weren't added for it."]}}